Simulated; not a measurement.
{"series": "SiCH2CHCH2* → CH2CHCH2* + Si*, on the clean faces of conductors", "what_changes": "the face", "about": "These values are gathered from the members' own records, and the series may have further members that aren't given here. A pair of members is compared in the methods that have both. The methods disagree on it if two put it in opposite orders, each by more than any stated margin, and it's otherwise too close to tell if one is within that margin. Signs are counted likewise. A percentage is null where the mean size is within the margin. Agreement between methods doesn't show that they're right.", "quantities": [{"quantity": "the reaction's energy, in eV", "methods_and_checks": ["Plane-wave PAW DFT. rev-vdW-DF2 made the structures and vibrations, from starts that learned potentials proposed, and r²SCAN+rVV10, optB88-vdW and RPBE are single points on those structures. optB88-vdW is close kin to rev-vdW-DF2, so their agreement shows little, and RPBE has no dispersion, so it binds large fragments too weakly. A star marks what is adsorbed. Each fragment is alone in its cell on a clean face, where a film that grows is crowded and rough. Energies are electronic, with no zero-point energy unless they say so. Against 9 binding energies of H, O and small molecules on Ru, Rh and Ir, derived from measurements, the mean absolute error was 0.33 eV (29% of the mean size) in rev-vdW-DF2, 0.49 (43%) in r²SCAN+rVV10, 0.33 (29%) in optB88-vdW and 0.29 (25%) in RPBE. In rev-vdW-DF2, all of them were too strong. RPBE's error is mostly that of NH₃ and two alkanes, which it binds too weakly or not at all. In rev-vdW-DF2, 7 differences between them of over 0.2 eV (0.61 on average) were 25% off, and 100% had the right sign. So rev-vdW-DF2 missed our pass mark (0.2 eV and 25%, with differences under 50% off and 85% right in sign). Trends between faces are barely tested. No measured case had a halogen, a precursor or a large ligand, or was on Mo or a compound."], "members": [{"member": "CoSi(100)", "rev-vdW-DF2": 0.04, "r²SCAN+rVV10": 0.02, "optB88-vdW": 0.01, "RPBE": 0.05}, {"member": "CoSi₂(110)", "rev-vdW-DF2": 0.2, "r²SCAN+rVV10": 0.15, "optB88-vdW": 0.1, "RPBE": 0.32}, {"member": "CoSi₂(111)", "rev-vdW-DF2": 0.15, "r²SCAN+rVV10": 0.1, "optB88-vdW": 0.26, "RPBE": 0.49}, {"member": "IrSi(011)", "rev-vdW-DF2": 0.0, "r²SCAN+rVV10": -0.1, "optB88-vdW": 0.1, "RPBE": 0.2}, {"member": "MnP-type RhSi(011)", "rev-vdW-DF2": -0.01, "r²SCAN+rVV10": 0.0, "optB88-vdW": -0.05, "RPBE": 0.04}, {"member": "NiSi(010)", "rev-vdW-DF2": -0.09, "r²SCAN+rVV10": -0.19, "optB88-vdW": -0.03, "RPBE": -0.09}, {"member": "NiSi(111)", "rev-vdW-DF2": -0.86, "r²SCAN+rVV10": -0.93, "optB88-vdW": -0.88, "RPBE": -0.83}, {"member": "NiSi₂(111)", "rev-vdW-DF2": -0.05, "r²SCAN+rVV10": 0.05, "optB88-vdW": -0.11, "RPBE": -0.12}, {"member": "PtSi(011)", "rev-vdW-DF2": 0.21, "r²SCAN+rVV10": 0.07, "optB88-vdW": 0.23, "RPBE": 0.25}, {"member": "δ-Ni₂Si(100)", "note": "Si* moves an atom of the slab by 0.76 Å, so it doesn't simply lie on the face as that was cut.", "rev-vdW-DF2": 0.12, "r²SCAN+rVV10": 0.31, "optB88-vdW": 0.11, "RPBE": 0.08}], "agreement": {"margin": 0.05, "all methods but RPBE": {"on_each_member's_sign": {"agree": 5, "disagree": 1, "too_close_to_tell": 4}, "on_each_pair's_order": {"agree": 25, "disagree": 8, "too_close_to_tell": 12}}, "all methods": {"on_each_member's_sign": {"agree": 5, "disagree": 1, "too_close_to_tell": 4}, "on_each_pair's_order": {"agree": 22, "disagree": 10, "too_close_to_tell": 13}}, "r²SCAN+rVV10 against rev-vdW-DF2": {"on_each_member's_sign": {"agree": 6, "disagree": 0, "too_close_to_tell": 4}, "on_each_pair's_order": {"agree": 29, "disagree": 2, "too_close_to_tell": 14}, "mean_difference": -0.023, "mean_absolute_difference_as_percent_of_the_mean_size": 48.0, "mean_absolute_difference_in_changes_between_members_as_percent_of_their_mean_size": 38.7}, "optB88-vdW against rev-vdW-DF2": {"on_each_member's_sign": {"agree": 5, "disagree": 0, "too_close_to_tell": 5}, "on_each_pair's_order": {"agree": 30, "disagree": 0, "too_close_to_tell": 15}, "mean_difference": 0.003, "mean_absolute_difference_as_percent_of_the_mean_size": 31.8, "mean_absolute_difference_in_changes_between_members_as_percent_of_their_mean_size": 28.0}, "RPBE against rev-vdW-DF2": {"on_each_member's_sign": {"agree": 6, "disagree": 0, "too_close_to_tell": 4}, "on_each_pair's_order": {"agree": 31, "disagree": 2, "too_close_to_tell": 12}, "mean_difference": 0.068, "mean_absolute_difference_as_percent_of_the_mean_size": 52.0, "mean_absolute_difference_in_changes_between_members_as_percent_of_their_mean_size": 46.6}}}, {"quantity": "the barrier, as the rise from the reactants to the highest of them, the top and the products, in eV", "methods_and_checks": ["Plane-wave PAW DFT. rev-vdW-DF2 made the structures and vibrations, from starts that learned potentials proposed, and r²SCAN+rVV10, optB88-vdW and RPBE are single points on those structures. optB88-vdW is close kin to rev-vdW-DF2, so their agreement shows little, and RPBE has no dispersion, so it binds large fragments too weakly. A star marks what is adsorbed. Each fragment is alone in its cell on a clean face, where a film that grows is crowded and rough. Energies are electronic, with no zero-point energy unless they say so. Against 15 barriers of small molecules on Ru, Rh, Ir and NiAl, derived from measurements (three are those of functionals that match molecular beams, one of them RPBE), the mean absolute error was 0.41 eV (46% of the mean size) in rev-vdW-DF2, 0.50 (55%) in r²SCAN+rVV10, 0.35 (39%) in optB88-vdW and 0.16 (18%) in RPBE. On average rev-vdW-DF2 put the 7 from the gas 0.56 eV (77%) too low, the 5 splittings on the surface 0.29 eV (31%) too low and the 3 recombinations 0.28 eV (22%) too high. In rev-vdW-DF2, 29 differences between them of over 0.2 eV (0.87 on average) were 58% off, and 86% had the right sign. So rev-vdW-DF2 missed our pass mark (0.2 eV and 25%, with differences under 50% off and 85% right in sign). RPBE met it. Trends between faces are barely tested. No measured case had a halogen, a precursor or a large ligand, or was on Mo or a silicide."], "members": [{"member": "CoSi(100)", "rev-vdW-DF2": 0.84, "r²SCAN+rVV10": 0.77, "optB88-vdW": 0.87, "RPBE": 0.86}, {"member": "CoSi₂(110)", "rev-vdW-DF2": 0.9, "r²SCAN+rVV10": 1.05, "optB88-vdW": 0.83, "RPBE": 1.08}, {"member": "CoSi₂(111)", "rev-vdW-DF2": 0.55, "r²SCAN+rVV10": 0.76, "optB88-vdW": 0.49, "RPBE": 0.77}, {"member": "IrSi(011)", "note": "On the lowest proposed path DFT couldn't converge this step's saddle, so the barrier is only an estimate, which may be too high or too low.", "rev-vdW-DF2": 0.42, "r²SCAN+rVV10": 0.49, "optB88-vdW": 0.4, "RPBE": 0.38}, {"member": "MnP-type RhSi(011)", "note": "In DFT a rough band between a minimum of the reactants and one of the products showed no saddle above both, so the top is the highest minimum on it.", "rev-vdW-DF2": 0.28, "r²SCAN+rVV10": 0.35, "optB88-vdW": 0.24, "RPBE": 0.29}, {"member": "NiSi(010)", "rev-vdW-DF2": 0.62, "r²SCAN+rVV10": 0.75, "optB88-vdW": 0.61, "RPBE": 0.41}, {"member": "NiSi(111)", "rev-vdW-DF2": 0.23, "r²SCAN+rVV10": 0.33, "optB88-vdW": 0.19, "RPBE": 0.07}, {"member": "NiSi₂(111)", "rev-vdW-DF2": 0.8, "r²SCAN+rVV10": 0.94, "optB88-vdW": 0.8, "RPBE": 0.7}, {"member": "PtSi(011)", "rev-vdW-DF2": 0.7, "r²SCAN+rVV10": 0.67, "optB88-vdW": 0.63, "RPBE": 0.61}, {"member": "δ-Ni₂Si(100)", "note": "Si* moves an atom of the slab by 0.76 Å, so it doesn't simply lie on the face as that was cut.", "rev-vdW-DF2": 0.97, "r²SCAN+rVV10": 1.13, "optB88-vdW": 0.99, "RPBE": 1.12}], "agreement": {"margin": 0.05, "all methods but RPBE": {"on_each_member's_sign": {"agree": 10, "disagree": 0}, "on_each_pair's_order": {"agree": 36, "disagree": 3, "too_close_to_tell": 6}}, "all methods": {"on_each_member's_sign": {"agree": 10, "disagree": 0}, "on_each_pair's_order": {"agree": 33, "disagree": 5, "too_close_to_tell": 7}}, "r²SCAN+rVV10 against rev-vdW-DF2": {"on_each_member's_sign": {"agree": 10, "disagree": 0}, "on_each_pair's_order": {"agree": 38, "disagree": 2, "too_close_to_tell": 5}, "mean_difference": 0.093, "mean_absolute_difference_as_percent_of_the_mean_size": 17.9, "mean_absolute_difference_in_changes_between_members_as_percent_of_their_mean_size": 32.2}, "optB88-vdW against rev-vdW-DF2": {"on_each_member's_sign": {"agree": 10, "disagree": 0}, "on_each_pair's_order": {"agree": 40, "disagree": 0, "too_close_to_tell": 5}, "mean_difference": -0.026, "mean_absolute_difference_as_percent_of_the_mean_size": 5.7, "mean_absolute_difference_in_changes_between_members_as_percent_of_their_mean_size": 13.9}, "RPBE against rev-vdW-DF2": {"on_each_member's_sign": {"agree": 10, "disagree": 0}, "on_each_pair's_order": {"agree": 38, "disagree": 3, "too_close_to_tell": 4}, "mean_difference": -0.002, "mean_absolute_difference_as_percent_of_the_mean_size": 18.7, "mean_absolute_difference_in_changes_between_members_as_percent_of_their_mean_size": 56.6}}}]}